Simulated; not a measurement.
{"material": "amorphous SiO₂/largely crystalline HfO₂ with an oxide layer of Tl, at 10.9×10¹⁴ cations/cm²", "family": "thinner and thicker dipole layers between amorphous silica and largely crystalline hafnia", "design": {"dopant": "Tl", "codopant": null, "share": 50, "cations": 12}, "added_cations_1e14_per_cm2": {"Tl": 10.88}, "method": "Learned potentials made this structure. NEP89 quenched the two films, and PET-MAD relaxed them, and then, with every mass set to 25 u, melted the middle of the stack at 5000 K, held it at 3200 K for 4.5 ps, cooled it to 1400 K in 9 ps and then to 100 K, and relaxed it. r²SCAN at 500 eV (PAW, Γ point, dipole correction) then relaxed it for up to 12 steps, towards 0.12 eV/Å. Atoms tagged 0 stayed where the potentials put them, and those tagged 2 moved as one body. The undoped stacks' and crystalline oxides' values were calculated beforehand in the DFT code, with the same PAW files. A threshold shift is the vacuum step of a blank, which is the same stack with a layer of HfO₂, less this stack's. The blank's layer has as many cations as this one. What HSE06 adds to the blank is taken from a blank with eight. No cell was tested for whether bonds still join the silica to the hafnia.", "check_against_measurements": "At this dose the method failed its check. With La, Al and Y, mean shifts from the blank were 0.37 V off, where predicting no shift gives 0.29, though the three came out in the measured order. From the stack with no layer, which wasn't the check's zero, they were 0.20 V off. The measured values were interpolated or scaled from other doses, and the other elements and quantities are unchecked at this one. No measured shift was compared for Tl.", "limits": "There is no silicon channel, gate metal or fixed charge, and the layer was put at the interface by hand. The potentials have no explicit long-range electrostatics. PET-MAD's energies favour large dipoles more than r²SCAN's do, so it probably exaggerates differences between layers. The slab's free faces can set its gap. The melt's height is fixed by an assumed volume for each oxide, which the added thickness mostly repeats.", "note": "This is one small glass. Its step scatters from glass to glass by 0.6 to 1.2 V, depending on the layer, so only the mean of many is a prediction. A state's shares are as the DFT code divides it among the atoms, and another division would give other shares.", "zero_of_the_shifts": "The blank only adds HfO₂ to HfO₂, which should shift nothing, yet its vacuum step lies 0.41 ± 0.05 V from that of the stack with no layer, for an unknown cause. So the zero of these shifts is unsure by about that much, and those from the blank were mostly more negative than the measured ones.", "threshold_shift_of_all_cells_V": {"mean": -1.462, "standard_error": 0.076, "cells": 119, "mean_from_the_stack_with_no_layer": -1.042}, "r2SCAN": {"vacuum_step_hafnia_less_silica_eV": 0.441, "slab_gap_eV": 2.357, "highest_filled_state_shares": {"O": 0.58, "Si": 0.01, "Hf": 0.02, "Tl": 0.39}, "lowest_empty_state_shares": {"O": 0.32, "Si": 0.05, "Hf": 0.01, "Tl": 0.62}, "threshold_shift_V": -2.527, "largest_force_left_eV_per_angstrom": 0.039, "dopants": {"Tl": {"effective_coordination_number": 3.09, "oxygen_bond_angstrom": 2.555, "share_of_its_oxygens_on_Si": 0.56, "share_of_its_oxygens_on_Hf": 0.59}}, "Si_O_Si_bridges": 44, "oxygens_on_one_Si": 8, "O_O_bonds": 0}, "structure_from_the_learned_potentials": {"cell_angstrom": [10.5, 10.5, 30.0], "elements": "O O Si O Si O O O O O Si Si O O O O O O O Si O O Si O O O O O Si O O O O Si O Si O Si O O Si O O O Si O O O Si O Si Si Si Si Si O O O O O O O O O Si Si Si Si O Si O Si O O O Hf O O O O O O O Hf Hf O O O O O Hf Hf O O O O O O Hf Hf O O Hf O Hf O O Hf Hf O Hf Hf O O Hf O Hf O O Hf O O O O O O Hf O Hf O O Hf O O O Hf O Hf Hf O O Hf Hf O Tl Tl Tl Tl Tl Tl O O Tl Tl Tl O Tl O O Tl Tl O", "tags": "111011001000011111000100110010101011101010011011010000000011000001111111212212121112222111212211112111111221122112221222212122221122111211222112111111111111111111", "positions_angstrom": [[1.983, 3.622, 11.904], [10.036, 4.657, 9.141], [1.32, 0.714, 9.164], [2.556, 7.418, 8.548], [1.902, 1.969, 11.877], [5.24, 2.726, 12.81], [2.048, 0.667, 7.721], [3.734, 3.728, 5.787], [1.297, 9.64, 9.667], [0.396, 8.59, 7.503], [4.088, 7.032, 8.198], [5.14, 9.681, 6.669], [4.251, 5.845, 7.11], [0.474, 1.438, 12.348], [4.315, 7.05, 13.431], [0.088, 5.457, 11.429], [0.154, 7.282, 9.674], [2.615, 6.252, 11.68], [7.866, 5.01, 7.398], [4.957, 4.532, 6.472], [5.914, 10.472, 7.87], [8.32, 10.42, 9.008], [1.022, 4.642, 8.361], [4.654, 8.32, 7.408], [5.253, 0.235, 12.107], [6.274, 9.196, 10.093], [7.579, 8.41, 7.699], [7.849, 2.363, 8.138], [5.353, 0.32, 16.367], [9.134, 9.117, 5.627], [8.364, 1.842, 10.748], [1.551, 3.405, 7.449], [6.856, 4.398, 9.744], [1.189, 8.236, 8.851], [6.386, 8.472, 12.548], [9.754, 5.989, 10.088], [4.003, 8.514, 11.32], [7.139, 3.821, 8.218], [3.029, 1.334, 12.906], [9.204, 5.132, 5.255], [1.691, 5.053, 11.2], [6.347, 9.361, 5.593], [3.873, 10.435, 5.995], [2.044, 4.881, 9.586], [5.923, 7.029, 13.15], [7.524, 7.031, 5.512], [6.215, 5.987, 11.86], [2.178, 1.521, 10.298], [2.306, 0.413, 6.137], [1.991, 8.394, 13.167], [7.704, 5.474, 5.85], [7.001, 9.549, 8.693], [0.225, 5.644, 5.643], [2.143, 3.384, 5.907], [7.676, 8.526, 6.074], [5.615, 3.677, 7.689], [6.231, 4.824, 5.443], [2.024, 1.841, 5.404], [5.295, 6.587, 9.37], [10.362, 1.417, 8.989], [0.423, 7.21, 5.187], [0.58, 5.734, 7.237], [1.295, 9.807, 5.472], [1.266, 4.502, 5.078], [0.193, 8.676, 5.912], [5.437, 9.257, 11.495], [6.574, 5.939, 10.263], [8.738, 1.48, 9.25], [8.187, 6.46, 10.204], [4.671, 1.309, 13.246], [5.036, 0.866, 14.768], [3.136, 7.616, 12.429], [9.115, 6.784, 23.087], [5.659, 7.83, 19.298], [7.366, 9.536, 24.86], [5.618, 8.247, 24.481], [2.306, 0.08, 19.169], [2.12, 4.264, 22.897], [3.852, 0.191, 21.26], [3.87, 1.854, 24.919], [0.322, 2.961, 20.521], [5.52, 0.043, 19.332], [9.075, 5.286, 19.197], [9.122, 3.005, 24.485], [0.367, 0.42, 23.386], [5.624, 4.255, 22.9], [0.371, 1.854, 24.914], [0.375, 6.696, 17.258], [1.836, 7.883, 19.575], [5.508, 2.652, 19.075], [9.116, 8.248, 24.479], [8.988, 9.51, 20.733], [3.863, 9.538, 24.855], [7.367, 7.096, 24.907], [3.896, 2.85, 21.022], [2.193, 5.38, 19.206], [8.738, 0.094, 19.023], [7.374, 8.193, 21.067], [7.367, 5.665, 23.381], [7.088, 1.244, 19.241], [7.312, 0.256, 21.197], [5.682, 5.37, 19.281], [5.593, 9.208, 20.824], [5.363, 5.09, 16.307], [2.192, 9.44, 20.787], [3.865, 7.098, 24.907], [3.867, 4.293, 24.853], [2.153, 3.968, 20.65], [5.67, 7.068, 16.537], [0.363, 9.539, 24.851], [3.866, 5.667, 23.381], [7.418, 6.73, 19.616], [7.374, 5.39, 21.259], [7.372, 1.852, 24.922], [3.868, 0.42, 23.393], [0.369, 4.294, 24.848], [3.853, 6.708, 19.541], [5.621, 9.506, 22.902], [2.118, 6.786, 23.083], [5.622, 3.002, 24.487], [2.12, 1.534, 23.099], [7.601, 2.89, 20.429], [5.617, 6.78, 23.09], [3.854, 7.083, 17.498], [2.115, 9.51, 22.897], [9.12, 4.259, 22.897], [2.12, 3.006, 24.483], [5.621, 1.531, 23.105], [3.86, 1.413, 19.458], [0.334, 10.249, 21.224], [9.118, 1.534, 23.101], [7.369, 0.417, 23.394], [3.916, 5.381, 21.198], [9.384, 7.862, 19.633], [7.404, 6.948, 17.5], [2.116, 8.25, 24.476], [3.856, 8.146, 21.018], [5.624, 3.997, 20.728], [0.367, 5.669, 23.375], [7.372, 4.292, 24.855], [9.112, 9.509, 22.9], [9.222, 4.101, 20.813], [0.384, 6.5, 19.182], [0.368, 7.098, 24.903], [0.44, 1.725, 18.289], [8.541, 9.496, 16.786], [2.163, 6.337, 15.689], [9.147, 5.93, 15.868], [9.287, 10.072, 11.741], [1.173, 10.24, 14.302], [0.383, 5.478, 21.215], [4.092, 0.925, 17.221], [3.37, 3.485, 16.673], [5.154, 2.311, 10.324], [9.216, 3.202, 12.514], [6.593, 6.784, 14.568], [7.057, 3.929, 17.471], [6.751, 0.904, 17.04], [2.504, 2.805, 18.932], [6.562, 3.95, 14.375], [2.511, 9.284, 17.141], [5.46, 9.188, 16.26]]}, "structure_after_r2SCAN": {"cell_angstrom": [10.5, 10.5, 30.0], "elements": "O O Si O Si O O O O O Si Si O O O O O O O Si O O Si O O O O O Si O O O O Si O Si O Si O O Si O O O Si O O O Si O Si Si Si Si Si O O O O O O O O O Si Si Si Si O Si O Si O O O Hf O O O O O O O Hf Hf O O O O O Hf Hf O O O O O O Hf Hf O O Hf O Hf O O Hf Hf O Hf Hf O O Hf O Hf O O Hf O O O O O O Hf O Hf O O Hf O O O Hf O Hf Hf O O Hf Hf O Tl Tl Tl Tl Tl Tl O O Tl Tl Tl O Tl O O Tl Tl O", "tags": "111011001000011111000100110010101011101010011011010000000011000001111111212212121112222111212211112111111221122112221222212122221122111211222112111111111111111111", "positions_angstrom": [[1.866, 3.5, 11.911], [10.034, 4.648, 9.125], [1.284, 0.696, 9.146], [2.556, 7.418, 8.548], [1.78, 1.844, 11.841], [4.95, 2.568, 12.696], [2.048, 0.667, 7.721], [3.734, 3.728, 5.787], [1.286, 9.635, 9.656], [0.396, 8.59, 7.503], [4.088, 7.032, 8.198], [5.14, 9.681, 6.669], [4.251, 5.845, 7.11], [0.344, 1.292, 12.212], [4.286, 7.032, 13.412], [0.084, 5.444, 11.419], [0.167, 7.261, 9.656], [2.675, 6.062, 11.702], [7.866, 5.01, 7.398], [4.957, 4.532, 6.472], [5.914, 10.472, 7.87], [8.292, 10.427, 9.042], [1.022, 4.642, 8.361], [4.654, 8.32, 7.408], [5.057, 0.178, 11.778], [6.269, 9.058, 10.032], [7.579, 8.41, 7.699], [7.849, 2.363, 8.138], [5.232, -0.233, 15.987], [9.134, 9.117, 5.627], [8.331, 1.873, 10.748], [1.551, 3.405, 7.449], [6.862, 4.393, 9.736], [1.189, 8.236, 8.851], [6.283, 8.505, 12.535], [9.762, 5.98, 10.079], [3.972, 8.33, 11.202], [7.139, 3.821, 8.218], [2.846, 1.111, 12.856], [9.204, 5.132, 5.255], [1.66, 4.948, 11.215], [6.347, 9.361, 5.593], [3.873, 10.435, 5.995], [2.032, 4.818, 9.598], [5.887, 7.026, 13.107], [7.524, 7.031, 5.512], [6.168, 6.026, 11.783], [2.15, 1.508, 10.257], [2.306, 0.413, 6.137], [1.903, 8.283, 12.97], [7.704, 5.474, 5.85], [7.001, 9.549, 8.693], [0.225, 5.644, 5.643], [2.143, 3.384, 5.907], [7.676, 8.526, 6.074], [5.615, 3.677, 7.689], [6.231, 4.824, 5.443], [2.024, 1.841, 5.404], [5.309, 6.561, 9.31], [10.334, 1.403, 8.955], [0.423, 7.21, 5.187], [0.58, 5.734, 7.237], [1.295, 9.807, 5.472], [1.266, 4.502, 5.078], [0.193, 8.676, 5.912], [5.356, 9.155, 11.377], [6.582, 5.941, 10.217], [8.719, 1.489, 9.268], [8.197, 6.452, 10.174], [4.499, 1.095, 13.056], [4.994, 0.42, 14.433], [3.108, 7.494, 12.364], [8.987, 5.957, 22.598], [5.536, 7.07, 18.682], [7.237, 8.71, 24.372], [5.49, 7.421, 23.992], [2.191, -0.703, 18.683], [1.991, 3.437, 22.408], [3.735, -0.61, 20.773], [3.741, 1.027, 24.43], [0.191, 2.145, 20.028], [5.384, -0.724, 18.823], [8.961, 4.488, 18.704], [8.993, 2.178, 23.996], [0.239, -0.407, 22.898], [5.495, 3.429, 22.411], [0.243, 1.027, 24.425], [0.323, 5.982, 16.82], [1.695, 7.074, 19.182], [5.401, 1.888, 18.645], [8.988, 7.422, 23.99], [8.869, 8.716, 20.259], [3.734, 8.711, 24.366], [7.238, 6.269, 24.418], [3.754, 2.065, 20.562], [2.074, 4.584, 18.719], [8.6, -0.73, 18.534], [7.213, 7.406, 20.559], [7.239, 4.838, 22.892], [6.978, 0.463, 18.796], [7.171, -0.548, 20.711], [5.564, 4.609, 18.791], [5.463, 8.437, 20.31], [5.217, 4.713, 15.816], [2.062, 8.666, 20.311], [3.736, 6.271, 24.418], [3.739, 3.466, 24.364], [2.014, 3.173, 20.182], [5.559, 6.608, 16.384], [0.234, 8.712, 24.362], [3.737, 4.84, 22.892], [7.34, 5.951, 19.157], [7.253, 4.576, 20.77], [7.243, 1.025, 24.433], [3.74, -0.407, 22.904], [0.241, 3.468, 24.359], [3.671, 5.938, 19.084], [5.493, 8.68, 22.413], [1.99, 5.959, 22.594], [5.493, 2.175, 23.998], [1.992, 0.707, 22.61], [7.519, 2.093, 19.929], [5.489, 5.953, 22.602], [3.607, 6.463, 17.085], [1.986, 8.683, 22.408], [8.991, 3.432, 22.408], [1.992, 2.179, 23.994], [5.492, 0.704, 22.617], [3.734, 0.651, 19.003], [0.207, 9.471, 20.731], [8.99, 0.708, 22.612], [7.24, -0.41, 22.905], [3.787, 4.584, 20.707], [9.299, 7.04, 19.262], [7.418, 6.304, 17.111], [1.988, 7.423, 23.987], [3.761, 7.36, 20.52], [5.487, 3.232, 20.25], [0.238, 4.842, 22.886], [7.244, 3.466, 24.366], [8.983, 8.682, 22.412], [9.101, 3.296, 20.332], [0.267, 5.702, 18.733], [0.239, 6.272, 24.414], [0.304, 0.919, 17.856], [8.433, 8.868, 16.227], [2.139, 5.59, 15.244], [9.059, 5.371, 15.49], [9.007, 10.098, 11.856], [0.984, 10.016, 14.189], [0.27, 4.651, 20.725], [3.953, 0.366, 16.8], [3.214, 2.758, 16.276], [4.922, 2.382, 10.227], [9.266, 3.215, 12.558], [6.632, 6.644, 14.439], [6.866, 3.27, 16.981], [6.664, 0.274, 16.628], [2.362, 2.031, 18.46], [6.439, 3.898, 13.949], [2.382, 8.548, 16.628], [5.244, 8.646, 15.896]]}, "run_times": ["melt and quench of 2 cells with the learned potential PET-MAD, 64 runs (162 atoms): 2,665 to 5,609 s each on 4 vCPUs (AMD EPYC, Intel Xeon).", "r²SCAN relaxation, 119 runs (162 atoms): 107 to 829 s each on 16 vCPUs (AMD EPYC, Intel Xeon).", "HSE06 single point, 4 runs (162 atoms): 426 to 900 s each on 16 vCPUs (AMD EPYC, Intel Xeon)."]}